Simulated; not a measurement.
{"formula": "Gd2SiO5", "space_group": "C2/c", "property": "relaxed structure and formation energy", "method": {"name": "r²SCAN", "program": "dft", "known_error": "On oxides and halides in our tests, it missed measured formation enthalpies by 0.07 eV per atom and volumes by 1% on average. Its competing phases and elements may have used any of our builds. Put on one zero, their energies agreed within 0.13 meV per atom in nine of ten, but about one magnetic run in fifty ended in another state."}, "notes": ["The hull is built from a list of measured and predicted phases of these elements, in the same method. Most of those were relaxed by a learned potential and then loosely by DFT, which in a few left the potential's cell as it was.", "A label such as Gd1 counts that element's sites, in the structure's order.", "The formation energy is relative to ferromagnetic hcp Gd, diamond Si and O₂ molecules.", "The gap in r²SCAN is typically 20 to 30% too narrow, by our tests.", "r²SCAN can choose the wrong magnetic order, or give one to a crystal that really has none."], "values": {"formation_energy_eV_per_atom": -3.571, "energy_above_hull_meV_per_atom": 0, "cohesive_energy_eV_per_atom": 6.94, "band_gap_eV": 4.9, "gap_is_direct": true, "least_direct_gap_eV": 4.9, "density_g_per_cm3": 6.32, "volume_Å3_per_atom": 13.89, "magnetic_order": "antiferromagnetic", "kind_of_order_is_decided_in_this_method": true, "net_moment_μB_per_formula_unit": 0.0, "dimensions_of_bonding": 3, "is_polar": false, "nearest_neighbours_Å": {"Si–O": 1.62, "Gd–O": 2.25}, "neighbours": {"Gd1": "7 O at 2.25 to 2.62 Å [1 more O at 3.31 Å]", "Gd2": "6 O (1 at 2.25, 2 at 2.32 and 3 at 2.33 Å) [1 more O at 3.05 Å]", "Si": "4 O (1 at 1.62, 2 at 1.63 and 1 at 1.64 Å) [SiO₄ tetrahedron, angles 103 to 114°]", "O1": "4 Gd (2 at 2.25, 1 at 2.33 and 1 at 2.40 Å)", "O2, O4 and O5": "1 Si at 1.62 to 1.63 Å and 2 Gd at 2.32 to 2.37 Å", "O3": "1 Si at 1.64 Å and 3 Gd (1 at 2.33, 1 at 2.42 and 1 at 2.62 Å)"}, "shortest_distances_of_other_pairs_Å": {"Gd–Si": 3.15, "Gd–Gd": 3.45}, "lowest_mixture_of_other_formulas": [{"formula": "Gd2Si2O7", "space_group": "P-1", "share_of_atoms": 0.688, "formation_energy_eV_per_atom": -3.444, "structure_is_from": "the Materials Project"}, {"formula": "Gd2O3", "space_group": "Ia-3", "share_of_atoms": 0.312, "formation_energy_eV_per_atom": -3.722, "structure_is_from": "the Materials Project"}], "energy_above_that_mixture_meV_per_atom": -40}, "measured": ["Measured on Gd2SiO5 (P21/c): band gap 5.95 eV.", "Measured on Gd2SiO5 (monoclinic, P21/c): band gap 5.95 eV (single crystal).", "Measured on Gd2SiO5 (monoclinic P2_1/c, P21/c): density 6.775 g/cm³ (powder, XRD Rietveld refinement).", "Measured on Gd2SiO5 (P21/c): density 6.7 g/cm³.", "Measured on Gd2SiO5 (P21/c): density 6.71 g/cm³ (Ce-activated scintillator)."], "structure": {"cell": {"a": 14.57, "b": 6.811, "c": 10.578, "beta": 122.15}, "sites": [["Gd", "8f", 0.0369, 0.246, 0.4641], ["Gd", "8f", 0.1422, 0.1253, 0.8338], ["Si", "8f", 0.1806, 0.4102, 0.3089], ["O", "8f", 0.0181, 0.0947, 0.8978], ["O", "8f", 0.0909, 0.4966, 0.6465], ["O", "8f", 0.1186, 0.2138, 0.3174], ["O", "8f", 0.1987, 0.4367, 0.9388], ["O", "8f", 0.2049, 0.1433, 0.6729]], "relaxed_in": "r²SCAN", "before_relaxation": {"source": "a calculated one from the Open Quantum Materials Database", "space_group": "C2/c", "cell": {"a": 14.479, "b": 6.696, "c": 10.39, "beta": 122.11}, "sites": [["Gd", "8f", 0.0367, 0.2471, 0.4606], ["Gd", "8f", 0.1402, 0.1357, 0.8302], ["Si", "8f", 0.1807, 0.4095, 0.3134], ["O", "8f", 0.0201, 0.097, 0.9011], ["O", "8f", 0.0884, 0.4838, 0.653], ["O", "8f", 0.1165, 0.2063, 0.3129], ["O", "8f", 0.1968, 0.444, 0.9507], ["O", "8f", 0.2041, 0.1394, 0.6698]]}}, "notes_on_the_results": {"notes": ["DFT reaches this structure both by itself and after a learned potential has taken the relaxation's first steps. No distortion of lower symmetry was looked for, except any that an order of spins or orbitals brings, so the crystal may be unstable against one.", "Through its 7 O, Gd1 shares edges with 6 Gd and 1 Si, and corners with 1 Gd and 3 Si. Through its 6 O, Gd2 shares edges with 5 Gd, and corners with 1 Gd (Gd–O–Gd 140°) and 4 Si. Through its 4 O, Si shares an edge with 1 Gd, and corners with 7 Gd.", "Another structure of this formula, one from the Materials Project in space group P2_1/c, lies 1 meV per atom above the crystal, which counts as a tie, and its volume is about 7% smaller.", "The relaxed crystal is itself among the listed phases, one built by analogy with a form of Y₂SiO₅.", "The band gap is direct, at Γ."]}, "run_times": {"relaxation_and_ground_state": ["The learned potential PET-OMat, first guess at the structure, which DFT may not use (32 atoms): 14 s on 4 vCPUs (AMD EPYC).", "r²SCAN single point, 58 runs (spin-polarised): from 8 s (32 atoms, 18 k-points, light settings) to 81 s (32 atoms, 100 k-points) on 16 vCPUs (AMD EPYC), summing to 16 min.", "r²SCAN relaxation, 2 runs (32 atoms, spin-polarised, 6 steps): 21 s (24 k-points) and 24 s (18 k-points) on 16 vCPUs (AMD EPYC).", "r²SCAN single point with band energies, 2 runs (32 atoms, 100 k-points, spin-polarised): 42 s (bands at 10 k-points) and 1.7 min (bands at 65 k-points) on 16 vCPUs (AMD EPYC).", "Together these used 5.1 vCPU-hours."]}}